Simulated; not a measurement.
{"formula": "RbTl2SF", "space_group": "P2_1/m", "property": "effective masses", "method": {"name": "r²SCAN+rVV10 without spin–orbit coupling or phonons, as the bare bands' conductivity masses, averaged over each edge's carriers at 300 K", "program": "The DFT code and BoltzTraP2 26.3.1", "known_error": "In our tests against HSE06 with spin–orbit coupling, r²SCAN's mean masses were 8% off for the electrons of 12 semiconductors and 13% off for the holes of nine, which were mostly too light."}, "notes": ["The layers lie in the ab plane.", "A carrier's mass is the harmonic mean over directions.", "The distance to the next band is the least at one k-point, among the states within 0.1 eV of the edge.", "Spin–orbit coupling on its heavy atoms can change the masses markedly.", "Coordinates of k are in the reciprocal axes of the conventional cell.", "The remaining notes are on the crystal's structure and ground state.", "Without spin–orbit coupling, the gap in r²SCAN+rVV10 of a halide of Tl or Pb is typically about 10% too narrow."], "values": {"electron_mass_mₑ": 0.53, "electron_masses_by_direction_mₑ": {"along b": 0.3, "at 2° from the normal to the bc plane": 0.57, "at 2° from c": 1.8}, "electron_mass_within_layers_mₑ": 0.4, "electron_density_of_states_mass_mₑ": 1.0, "effective_density_of_conduction_states_at_300_K_per_cm3": 2.6e+19, "conduction_bottom_at": "near k = (0, 0.36, 0.47)", "distance_to_the_next_conduction_band_eV": 0.51, "hole_mass_mₑ": 1.5, "hole_masses_by_direction_mₑ": {"at 6° from a": 1.0, "along b": 1.7, "at 6° from the normal to the ab plane": 2.3}, "hole_mass_within_layers_mₑ": 1.3, "hole_density_of_states_mass_mₑ": 2.2, "effective_density_of_valence_states_at_300_K_per_cm3": 8.5e+19, "valence_top_at": "near k = (0.18, 0.01, 0.19)", "distance_to_the_next_valence_band_eV": 0.12}, "structure": {"cell": {"a": 7.017, "b": 3.974, "c": 9.859, "beta": 92.12}, "sites": [["Rb", "2e", 0.2325, 0.25, 0.0132], ["Tl", "2e", 0.1335, 0.25, 0.6378], ["Tl", "2e", 0.6343, 0.25, 0.6442], ["S", "2e", 0.6066, 0.25, 0.2367], ["F", "2e", 0.9107, 0.25, 0.8345]], "relaxed_in": "r²SCAN+rVV10", "starting_structure": "a calculated one from the Alexandria database"}, "ground_state": {"method": "r²SCAN+rVV10", "program": "dft", "energy_above_hull_meV_per_atom": 82, "magnetic_order": "none"}, "run_times": {"this_property": ["r²SCAN+rVV10 single point with band energies, 6 runs (10 atoms, 36 k-points): from 7 s (bands at 320 k-points) to 26 s (bands at 189 k-points) on 16 vCPUs, summing to 74 s.", "r²SCAN+rVV10 single point with band energies (10 atoms, 36 k-points, bands at 2 k-points): 4 s on 4 vCPUs (AMD EPYC).", "BoltzTraP2, band interpolation and Boltzmann transport (10 atoms, 5 bands, 749 irreducible k-points): 23 s on 4 vCPUs (AMD EPYC).", "Together these used 22 vCPU-minutes."]}}